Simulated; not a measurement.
{"series": "Loss of I from GaIₙH₃₋ₙ as a radical, in the gas", "what_changes": "the number of I ligands, n", "about": "These values are gathered from the members' own records, and the series may have further members that aren't given here. A pair of members is compared in the methods that have both. The methods disagree on it if two put it in opposite orders, each by more than any stated margin, and it's otherwise too close to tell if one is within that margin. Signs are counted likewise. A percentage is null where the mean size is within the margin. Agreement between methods doesn't show that they're right.", "quantities": [{"quantity": "the reaction's enthalpy at 298 K, in kJ/mol", "methods_and_checks": ["Single points, in Gaussian bases, on PBE0-D3(BJ) structures, with shared vibrational and spin–orbit terms. CCSD(T) is in a triple-zeta basis, with MP2's correction to quadruple zeta. A member may never have been made. The check that follows covers only the members that are marked as within it. On 36 measured main-group bond enthalpies (nearly all to H, halogens or alkyls, and none of them to Ga or In), ωB97M-V is off by a mean of 10 kJ/mol (3.1%), and passes the marks that were set beforehand."], "members": [{"member": "GaH2I", "ωB97M-V": 306.4, "PBE0-D3(BJ)": 316.5, "r²SCAN-D4": 314.1, "ωB97M(2)": 321.2, "CCSD(T)": 321.1}, {"member": "GaHI2", "ωB97M-V": 280.4, "PBE0-D3(BJ)": 289.7, "r²SCAN-D4": 285.5, "ωB97M(2)": 297.2, "CCSD(T)": 297.3}, {"member": "GaI3", "ωB97M-V": 253.1, "PBE0-D3(BJ)": 262.1, "r²SCAN-D4": 257.5, "ωB97M(2)": 272.7, "CCSD(T)": 272.1}], "agreement": {"margin": 4.0, "all methods": {"on_each_member's_sign": {"agree": 3, "disagree": 0}, "on_each_pair's_order": {"agree": 3, "disagree": 0}}, "PBE0-D3(BJ) against ωB97M-V": {"on_each_member's_sign": {"agree": 3, "disagree": 0}, "on_each_pair's_order": {"agree": 3, "disagree": 0}, "mean_difference": 9.47, "mean_absolute_difference_as_percent_of_the_mean_size": 3.4, "mean_absolute_difference_in_changes_between_members_as_percent_of_their_mean_size": 2.1}, "r²SCAN-D4 against ωB97M-V": {"on_each_member's_sign": {"agree": 3, "disagree": 0}, "on_each_pair's_order": {"agree": 3, "disagree": 0}, "mean_difference": 5.73, "mean_absolute_difference_as_percent_of_the_mean_size": 2.0, "mean_absolute_difference_in_changes_between_members_as_percent_of_their_mean_size": 6.2}, "ωB97M(2) against ωB97M-V": {"on_each_member's_sign": {"agree": 3, "disagree": 0}, "on_each_pair's_order": {"agree": 3, "disagree": 0}, "mean_difference": 17.1, "mean_absolute_difference_as_percent_of_the_mean_size": 6.1, "mean_absolute_difference_in_changes_between_members_as_percent_of_their_mean_size": 9.0}, "CCSD(T) against ωB97M-V": {"on_each_member's_sign": {"agree": 3, "disagree": 0}, "on_each_pair's_order": {"agree": 3, "disagree": 0}, "mean_difference": 16.9, "mean_absolute_difference_as_percent_of_the_mean_size": 6.0, "mean_absolute_difference_in_changes_between_members_as_percent_of_their_mean_size": 8.1}}}, {"quantity": "the length of the bond that breaks, in Å", "methods_and_checks": ["Relaxed in PBE0-D3(BJ), in the DFT code. On 33 measured gas-phase bond lengths, PBE0-D3(BJ) is off by a mean of 0.009 Å (0.5%), and passes the marks that were set beforehand."], "members": [{"member": "GaH2I", "PBE0-D3(BJ)": 2.487}, {"member": "GaHI2", "PBE0-D3(BJ)": 2.469}, {"member": "GaI3", "PBE0-D3(BJ)": 2.463}]}]}